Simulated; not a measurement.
{"formula": "Nb6RuZn", "space_group": "I4/mmm", "property": "electric field gradients and quadrupole couplings", "method": {"name": "r²SCAN", "program": "dft", "known_error": "In our tests on 74 crystals, 83 quadrupole couplings of various elements lay typically 10% from the measured ones, and within 25% four times in five, though small ones can be far off."}, "notes": ["The gradients are for atoms at rest. Vzz is the tensor's principal value of largest size. A coupling is the size of eQVzz/h, for the isotope's tabulated quadrupole moment Q (Stone, IAEA, INDC(NDS)-0833, 2021). A site's number counts its element's sites in the structure's order."], "caution": "Some of these results are doubtful; see the notes after them.", "structure": {"cell": {"a": 4.649, "c": 12.587}, "sites": [["Nb", "4e", 0, 0, 0.2528], ["Nb", "8g", 0, 0.5, 0.1238], ["Ru", "2a", 0, 0, 0], ["Zn", "2b", 0, 0, 0.5]], "relaxed_in": "r²SCAN", "starting_structure": "a calculated one from the Alexandria database"}, "values": {"sites": {"Nb1": {"Vzz_1e21_V_per_m2": 5.22, "asymmetry": 0.0, "Vzz_axis": "along c (towards a neighbouring Zn)", "isotope": "93Nb", "quadrupole_coupling_size_MHz": 40.4, "highest_NQR_line_MHz": 6.73}, "Nb2": {"Vzz_1e21_V_per_m2": -2.72, "asymmetry": 0.83, "Vzz_axis": "at right angles to c", "isotope": "93Nb", "quadrupole_coupling_size_MHz": 21.1, "highest_NQR_line_MHz": 3.31}, "Ru": {"Vzz_1e21_V_per_m2": -4.01, "asymmetry": 0.0, "isotope": "101Ru", "quadrupole_coupling_size_MHz": 44.6, "highest_NQR_line_MHz": 13.4}, "Zn": {"Vzz_1e21_V_per_m2": -4.05, "asymmetry": 0.0, "isotope": "67Zn", "quadrupole_coupling_size_MHz": 12.0, "highest_NQR_line_MHz": 3.59}}}, "ground_state": {"method": "r²SCAN", "program": "dft", "energy_above_hull_meV_per_atom": 103, "magnetic_order": "none"}, "notes_on_the_results": {"notes": ["By Löwdin's projections, Nb1's d orbitals hold 4.43 electrons, and dxy + dx²−y² − (dxz + dyz)/2 − dz² is +0.02, with z along the axis of Vzz; Nb2's d orbitals hold 4.36 electrons, and dxy + dx²−y² − (dxz + dyz)/2 − dz² is +0.08, with z along the axis of Vzz. These counts move charge from anions to cations, so they compare only between sites with like neighbours, and to about 0.03 electron. A positive imbalance makes Vzz more positive, but uneven p orbitals, which aren't counted, often outweigh it.", "At Ru and Zn, a coarser mesh of k-points may change the gradient by up to a quarter, or by 0.04 × 10²¹ V/m² where it is small.", "Where the asymmetry is near 1, Vzz's sign and axis say little."]}, "run_times": {"this_property": ["r²SCAN single point with electric field gradients (8 atoms, 3,087 k-points): 18 s on 16 vCPUs (Intel Xeon).", "r²SCAN single point with electric field gradients (8 atoms, 1,600 k-points): 27 s on 4 vCPUs (Intel Xeon).", "r²SCAN single point (8 atoms, 800 k-points): 37 s on 4 vCPUs (Intel Xeon).", "Together these used 9.1 vCPU-minutes."]}}